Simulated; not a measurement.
{"formula": "RbKIn2Cl8", "space_group": "I-4", "property": "spin–orbit splittings at the band edges", "method": {"name": "r²SCAN with spin–orbit coupling", "program": "dft", "known_error": "In our tests on 11 semiconductors with no atom heavier than tellurium, r²SCAN's split-off energies were typically 5% under the measured ones (in Carrier and Wei, arXiv:cond-mat/0403409), while its gaps are usually too narrow, and its spin splittings have had only one test against measurement (Sakano et al., arXiv:1205.3005)."}, "notes": ["The bands, and so the gap, were made self-consistent with spin–orbit coupling, with no atom moved.", "The remaining notes are on the crystal's structure and ground state.", "The gap of a halide in r²SCAN+rVV10 is typically 25 to 35% too narrow, by our tests."], "structure": {"cell": {"a": 6.912, "c": 15.11}, "sites": [["Rb", "2a", 0, 0, 0], ["K", "2c", 0, 0.5, 0.25], ["In", "2b", 0, 0, 0.5], ["In", "2d", 0, 0.5, 0.75], ["Cl", "8g", 0.1571, 0.24, 0.4123], ["Cl", "8g", 0.1659, 0.7393, 0.8346]], "relaxed_in": "r²SCAN+rVV10", "starting_structure": "a calculated one from the Alexandria database"}, "values": {"r²SCAN_gap_without_the_coupling_eV": 4.21, "r²SCAN_gap_with_the_coupling_eV": 4.19, "valence_top_at": "Γ", "conduction_bottom_at": "Γ", "valence_spin_splitting_meV": 0, "valence_spin_splitting_coefficient_α_eV_Å": "under 0.05", "conduction_spin_splitting_meV": 0, "conduction_spin_splitting_coefficient_α_eV_Å": "under 0.05"}, "ground_state": {"method": "r²SCAN+rVV10", "program": "dft", "energy_above_hull_meV_per_atom": 29, "magnetic_order": "none"}, "notes_on_the_results": {"notes": ["Without the coupling, neither edge is a threefold level that lies clear of the other bands, so no split-off energy is given.", "Spins at the valence edge: the band's two branches lie within 1 meV of each other. Near Γ they have no splitting that is linear in k, or one with a coefficient under 0.05 eV Å.", "Spins at the conduction edge: the band's two branches lie within 1 meV of each other. Near Γ they have no splitting that is linear in k, or one with a coefficient under 0.05 eV Å."]}, "run_times": {"this_property": ["r²SCAN single point, 2 runs (12 atoms): 11 s (32 k-points) and 21 s (128 k-points) on 4 vCPUs (Intel Xeon).", "r²SCAN single point with band energies, 2 runs (12 atoms, 32 k-points): 8 s (bands at 4 k-points) and 16 s (bands at 34 k-points) on 4 vCPUs.", "r²SCAN+SOC single point with band energies (12 atoms, 32 k-points, with a search for the band edges over many further k-points): 34 s on 16 vCPUs (AMD EPYC).", "Together these used 13 vCPU-minutes."]}}